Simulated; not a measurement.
{"formula": "VCoIrZn", "space_group": "F-43m", "property": "optical response and colour of a metal", "method": {"name": "r²SCAN", "program": "dft", "known_error": "In our tests on 21 metals, its reflectance near 633 nm missed the measured one by 4 percentage points in the median, but by 19 to 28 in copper, TiN and AuAl₂, and in an earlier test by 38 in VN."}, "notes": ["The spectrum is that of independent particles, without local fields or spin–orbit coupling. The free electrons' damping isn't calculated, but taken as 0.1 eV. The transitions between bands are smeared by 0.1 eV, and their lifetimes, which would smooth peaks and dips, are left out.", "A reflectance is a flat surface's at normal incidence, and the colour is that of its mirror reflection in daylight. They and ε are means over polarisations. The film is free-standing and has that mean ε, and the sunlight is AM1.5G. The sphere is far smaller than the wavelength, and a value for a range is a mean over photon energy.", "These are the figures of the magnetic order that is given, and can change much with that order. The plasma energy and colour can be far off if the moments are false. Its magnetic order, with its orbitals, has less symmetry than the structure, and so adds to any difference between polarisations. Domains, or warmth, would average that part out.", "The lowest plasmon is taken as the first energy at which ε₁ rises through zero with an ε₂ under 2, or under 5 if that zero is sharp. The strongest peak of energy loss can lie far higher. Over 8 eV ε₁ often grazes zero, so the plasmon can be many eV wide, and another zero could have counted. Its energy hasn't been tested against measurement.", "The remaining notes are on the crystal's structure and ground state.", "r²SCAN can give a metal moments that are too large, or that the real one lacks, and can choose the wrong order."], "caution": "The crystal's structure or ground state is in some doubt; see the notes after the results.", "values": {"unscreened_plasma_energy_of_free_electrons_eV": 2.42, "lowest_plasmon_eV": 15.85, "interband_onset_eV": null, "reflectance_percent": {"450 nm": 59, "550 nm": 64, "633 nm": 60, "650 nm": 59}, "permittivity_at_633_nm": {"ε1": 26, "ε2": 40}, "interband_ε2": {"0.5 eV": 38, "0.75 eV": 32, "1 eV": 35, "1.25 eV": 27, "1.5 eV": 26, "2 eV": 43, "3 eV": 23, "5 eV": 10}, "colour_CIELAB": {"L*": 83, "a*": -2, "b*": 3, "C*": 4}, "sunlight_absorbed_by_an_opaque_piece_percent": 42, "daylight_through_a_10_nm_film_percent": 9, "width_of_hyperbolic_range_eV": null, "absorption_of_a_small_sphere_in_water_um2_per_um3": {"400 to 700 nm": 8.1, "700 to 1350 nm": 3.0}, "mean_interband_ε2_from_800_to_2500_nm": 32}, "structure": {"cell": {"a": 5.898}, "sites": [["V", "4a", 0, 0, 0], ["Co", "4c", 0.25, 0.25, 0.25], ["Ir", "4d", 0.75, 0.75, 0.75], ["Zn", "4b", 0.5, 0.5, 0.5]], "relaxed_in": "r²SCAN", "starting_structure": "a calculated one from the Alexandria database"}, "ground_state": {"method": "r²SCAN", "program": "dft", "energy_above_hull_meV_per_atom": 0, "magnetic_order": "antiferromagnetic"}, "notes_on_the_results": {"notes": ["The free electrons' plasma energy is 2.42 eV (2.4 along b, 2.4 along a and 2.4 along c). The mean ε₁ first rises through zero at 0.33 eV, but with an ε₂ of 63 that is too damped to count as a plasmon. The lowest zero that is sharp, or has little loss, is the plasmon at 15.85 eV.", "Up to 8 eV, the mean ε₂ of the transitions between bands has a local peak of 48 at 2.1 eV. It is already over 1 at 0.3 eV, the lowest energy that is looked at, so no onset is given. A clear window, in which it stays under 1 just above the plasmon, is looked for only where the plasmon lies under 5 eV.", "The absorption of a small sphere of it in water has no strong, clear peak between 0.5 and 5 eV, but rises to 51 μm² per μm³ by 5 eV. The sphere's plasmon needs ε₁ near −3.5 and a small ε₂.", "From 7.10 eV to 7.31 eV, ε₁ is negative for one polarisation and positive for another, and that is the widest of several such stretches. But to count as hyperbolic it has to be larger in size than ε₂ in both, and no such range is 0.05 eV wide. Within that stretch it comes nearest at 7.20 eV, where ε is −0.38 + 4.5i along c and 0.37 + 4.7i along b.", "The order of its spins splits polarisations that the structure makes alike, so its contrast between polarisations and any hyperbolic range may owe something to that order, and aren't given as values.", "The remaining notes are on the crystal's structure and ground state.", "In its magnetic order, a distortion strains the crystal by up to 0.4%, which is averaged out in the structure that is given."]}, "run_times": {"this_property": ["r²SCAN single point with independent-particle optics (8 atoms, 864 k-points, 123 bands, k·p interpolation between the k-points, spin-polarised): 4.0 min on 4 vCPUs (AMD EPYC)."]}}